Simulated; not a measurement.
{"formula": "La4Ru2Rh", "space_group": "Fdd2", "property": "Bader charges", "method": {"name": "r²SCAN, with Bader's analysis of the density", "program": "our DFT code", "known_error": "In our tests on over 100 crystals, our DFT code's and VASP's mean charges of an element differed by 0.01 e in the median, and by about 0.3 e at most, in perchlorates, where our DFT code's match a calculation with all the electrons."}, "notes": ["A Bader charge is not an oxidation state: in a salt it's usually smaller, and in an alloy it also counts how the atoms share the space.", "Our own script averages the atoms' charges, and gives any maximum of the density on a bond between two like atoms of a non-metal or metalloid to those atoms.", "Electrons between the atoms, as in an electride, count as an atom's unless the density has a maximum there."], "structure": {"cell": {"a": 12.79, "b": 12.819, "c": 8.81}, "sites": [["La", "16b", 0.0592, 0.13, 0], ["La", "16b", 0.1178, 0.42, 0.8513], ["Ru", "16b", 0.0389, 0.1843, 0.2786], ["Rh", "8a", 0, 0, 0.7176]], "relaxed_in": "r²SCAN", "starting_structure": "a calculated one from the Alexandria database"}, "values": {"mean_charges_e": {"La": 1.15, "Ru": -1.53, "Rh": -1.52}, "mean_basin_volumes_Å3": {"La": 23.5, "Ru": 28.8, "Rh": 28.9}}, "ground_state": {"method": "r²SCAN", "program": "our DFT code", "energy_above_hull_meV_per_atom": 77, "magnetic_order": "none"}, "notes_on_the_results": {"notes": ["The remaining notes are on the crystal's structure and ground state.", "The crystal's relaxation began in space group Cc with 14 atoms in the primitive cell, and ended within 0.03 Å of the higher symmetry of space group Fdd2."]}, "run_times": {"this_property": ["Our DFT code, r²SCAN single point with Bader charges (14 atoms, 256 k-points): 30 s on 16 vCPUs (AMD EPYC)."]}}